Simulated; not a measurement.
{"formula": "LaSe2", "space_group": "I4/mmm", "property": "Bader charges", "method": {"name": "r²SCAN+rVV10, with Bader's analysis of the density", "program": "our DFT code", "known_error": "In our tests on over 100 crystals, our DFT code's and VASP's mean charges of an element differed by 0.01 e in the median, and by about 0.3 e at most, in perchlorates, where our DFT code's match a calculation with all the electrons."}, "notes": ["Sites are numbered by element in the order of the structure's list, and are given only where an element's atoms differ by 0.05 e or more.", "A Bader charge is not an oxidation state: in a salt it's usually smaller, and in an alloy it also counts how the atoms share the space.", "Our own script averages the atoms' charges, and gives any maximum of the density on a bond between two like atoms of a non-metal or metalloid to those atoms.", "Electrons between the atoms, as in an electride, count as an atom's unless the density has a maximum there."], "caution": "The crystal's structure or ground state is in some doubt; see the notes after the results.", "values": {"mean_charges_e": {"La": 1.83, "Se": -0.92}, "charges_of_unlike_sites_e": {"Se1": -0.61, "Se2": -1.22}, "mean_basin_volumes_Å3": {"La": 20.6, "Se": 28.0}}, "structure": {"cell": {"a": 4.213, "c": 17.266}, "sites": [["La", "4e", 0, 0, 0.1375], ["Se", "4c", 0, 0.5, 0], ["Se", "4e", 0, 0, 0.3162]], "relaxed_in": "r²SCAN+rVV10", "starting_structure": "a calculated one from the Alexandria database"}, "ground_state": {"method": "r²SCAN+rVV10", "program": "our DFT code", "energy_above_hull_meV_per_atom": 53, "magnetic_order": "none"}, "notes_on_the_results": {"notes": ["The remaining notes are on the crystal's structure and ground state.", "The crystal lies 53 meV per atom above another structure of this formula, one from the Materials Project in space group P2_1/c."]}, "run_times": {"this_property": ["Our DFT code, r²SCAN+rVV10 single point with Bader charges (6 atoms, 576 k-points): 35 s on 4 vCPUs (Intel Xeon)."]}}